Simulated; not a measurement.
{"formula": "CrB2", "space_group": "P6/mmm", "property": "the elastic constants, and the bulk, shear and Young's moduli", "method": {"name": "small strains, starting from the crystal as relaxed in revPBE+D3", "program": "our DFT code", "run_in": "revPBE+D3", "as_run": ["Our DFT code strained the relaxed crystal, in revPBE+D3."], "in_general": "The cell is strained slightly along each independent direction, its atoms are relaxed, and the elastic constants are read from the stresses, in the ground state's own method and magnetic order. The moduli are Hill's means for a dense polycrystal at 0 K. They say how a perfect crystal gives at first, and nothing of when it yields or breaks. Our DFT code, VASP or ABINIT gives the forces and stresses, and our own scripts fit the constants to them. Outside our DFT code they also relax the atoms, and they correct VASP's stress for its cutoff."}, "notes": ["Our DFT code strained the relaxed crystal, in revPBE+D3."], "values": {"bulk_modulus_in_GPa": 280, "shear_modulus_in_GPa": 215, "Young's_modulus_in_GPa": 513}, "structure": {"cell": {"a": 2.923, "c": 2.992}, "sites": [["Cr", "1a", 0, 0, 0], ["B", "2d", "1/3", "2/3", 0.5]], "relaxed_in": "revPBE+D3", "starting_structure": "a measured one from the Crystallography Open Database"}, "notes_on_the_results": {"notes": ["Elastic constants in GPa (atoms relaxed under strains of about 2%, x along a and y in the plane of a and b, averaged over magnetic domains): C₁₁ = 657, C₁₂ = 147, C₁₃ = 119, C₃₃ = 474, C₄₄ = 183.", "A polycrystal, by Hill's mean: bulk modulus 280 GPa, shear modulus 215 GPa, Young's modulus 513 GPa, Poisson's ratio 0.19."]}, "run_times": {"this_calculation": ["Our DFT code, revPBE+D3 relaxation in a fixed cell for the elastic constants, 7 runs (12 atoms, 3,864 k-points, spin-polarised): from 44 s (3 steps) to 4.9 min (5 steps) on 16 vCPUs (AMD EPYC), summing to 20 min."]}}